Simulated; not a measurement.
{"formula": "Ba2Pd4Sb3P", "space_group": "P-4m2", "property": "plasma frequency and Fermi velocity", "method": {"name": "r²SCAN", "program": "The DFT code and BoltzTraP2 26.3.1", "known_error": "In our tests on 28 metals, its plasma frequencies missed the measured ones by 13% in the median and were mostly too high, most of all in the magnets Fe and FeSn, at 1.7 and 2.6 times the measured."}, "notes": ["BoltzTraP2 interpolated the bands from 1470 irreducible k-points. The sums over the Fermi surface are at 300 K, without spin–orbit coupling. The plasma frequency is Drude's, unscreened. All electrons are taken to have one mean free path λ, which isn't calculated. Correlations that make electrons heavier are left out."], "values": {"plasma_frequency_eV": 3.94, "rms_fermi_velocity_1e5_m_per_s": 4.98, "resistivity_times_mean_free_path_1e-16_ohm_m2": 18.1, "lowest_plasma_frequency_eV": 1.58, "highest_plasma_frequency_eV": 4.69, "resistivity_times_mean_free_path_along_best_axis_1e-16_ohm_m2": 12.9, "resistivity_times_mean_free_path_along_worst_axis_1e-16_ohm_m2": 95.3}, "structure": {"cell": {"a": 4.703, "c": 10.589}, "sites": [["Ba", "2g", 0, 0.5, 0.256], ["Pd", "1a", 0, 0, 0], ["Pd", "1b", 0.5, 0.5, 0], ["Pd", "2g", 0, 0.5, 0.6103], ["Sb", "1c", 0.5, 0.5, 0.5], ["Sb", "2g", 0, 0.5, 0.8721], ["P", "1d", 0, 0, 0.5]], "relaxed_in": "r²SCAN", "starting_structure": "a calculated one from the Alexandria database"}, "ground_state": {"method": "r²SCAN", "program": "dft", "energy_above_hull_meV_per_atom": 50, "magnetic_order": "none"}, "notes_on_the_results": {"notes": ["The plasma frequency is 4.69 eV in the ab plane and 1.58 along c, with a root mean square of 3.94. On their own k-mesh, these sums have 0.56 states per eV and atom at the Fermi level.", "The resistivity times λ is 12.9 × 10⁻¹⁶ Ω m² in the ab plane and 95.3 along c, with a harmonic mean of 18.1."]}, "run_times": {"this_property": ["r²SCAN single point with band energies (10 atoms, 196 k-points, bands at 40 k-points): 29 s on 4 vCPUs (AMD EPYC).", "r²SCAN single point with band energies, 9 runs (10 atoms, 196 k-points): from 15 s (bands at 105 k-points) to 42 s (bands at 735 k-points) on 16 vCPUs (AMD EPYC), summing to 5.0 min.", "BoltzTraP2, band interpolation and Boltzmann transport, 5 runs (10 atoms): from 5 s (5 bands, 40 irreducible k-points) to 22 s (6 bands, 1,470 irreducible k-points) on 4 vCPUs, summing to 47 s.", "Together these used 86 vCPU-minutes."]}}